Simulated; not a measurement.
{"title": "Later ligand exchange, on β-Si₃N₄(0001) with 6.0 NH₂ and 6.0 NH per nm²: first SiHCl₃ binds at N–H and loses Cl as HCl; and in this step the grafted group loses Cl as HCl to another N–H", "sort": "later ligand exchange", "process": "Steps of this sort occur in a precursor's half-cycle of atomic layer deposition. These molecules and this surface are one of many combinations that were calculated for comparison, and need not be a working process.", "equation": "N–H* + N–SiHCl₂* → (N)₂SiHCl* + HCl", "notation": "A star marks what is bound to the surface. The atoms before a grafted atom count the surface's hydrogens that its ligands have taken, and it may be bonded to more.", "surface": "β-Si₃N₄(0001) with 6.0 NH₂ and 6.0 NH per nm², carrying the product of N–H* + SiHCl₃ → N–SiHCl₂* + HCl. Its Si atom is bonded to one NH of the face's own", "molecules": ["SiHCl₃, trichlorosilane (TCS)", "HCl, hydrogen chloride"], "series": [{"series": "on several surfaces: first SiHCl₃ binds at X–H and loses Cl as HCl; and in this step the grafted group loses Cl as HCl to another X–H", "what_changes": "the surface", "here": "β-Si₃N₄(0001) with 6.0 NH₂ and 6.0 NH per nm²"}, {"series": "on β-Si₃N₄(0001) with 6.0 NH₂ and 6.0 NH per nm²: first SiHL₃ binds at N–H and loses L as HL; and in this step the grafted group loses L as HL to another N–H", "what_changes": "the ligand L", "here": "Cl"}, {"series": "on β-Si₃N₄(0001) with 6.0 NH₂ and 6.0 NH per nm²: first a precursor of Si binds at N–H and loses Cl as HCl; and in this step the grafted group loses Cl as HCl to another N–H", "what_changes": "the rest of the precursor", "here": "SiHCl₃"}, {"series": "on β-Si₃N₄(0001) with 6.0 NH₂ and 6.0 NH per nm²: SiHCl₃ loses one Cl after another, the first as it arrives from the gas", "what_changes": "the number of ligands already lost", "here": 1}], "method": {"slab": "The slab was cut from the bulk crystal, with five atomic planes. Its lowest layers are held at the bulk's places, and their cut bonds are capped with H. Its top was annealed with the learned potential PET-MAD-S 1.6, and r²SCAN+rVV10 then chose among several forms. The cell has r²SCAN+rVV10's own lattice constants. The crystal's own narrow channels run straight through the slab, to its held back. For this record DFT relaxed all but the 60 held atoms of the slab's 162 (Si₄₆N₆₉H₄₅Cl₂), in a periodic cell of 13.16 by 13.16 Å at 120° (1.50 nm²) that is 25 Å high.", "dft": "Plane-wave PAW DFT in our DFT code, with a cutoff of 510 eV (around which the plane waves fade out), the Γ point alone, Gaussian smearing of 0.01 eV and a dipole correction. Each gas is one molecule in a box, at the same cutoff. Structures were converged on r²SCAN+rVV10's own forces, to 0.03 eV/Å unless a doubt says otherwise, by our optimiser, in which a learned potential only chooses the next point. Each energy is then a single point with a search for lower electronic states, magnetic ones included. The values in HSE06-D3(BJ), rev-vdW-DF2, RPBE and ωB97M-V are such single points on r²SCAN+rVV10's structures, and not those methods' own minima or saddles. RPBE has no dispersion term, so can put a state that dispersion binds, as it does a large adsorbed molecule, far too high.", "search": "Paths were searched with the potential PET-MAD (PET-MAD-S 1.6, learned from r²SCAN without spin), with D3(BJ) added. From 32 choices of reacting atoms it relaxed 285 poses with the bonds half made, tried to climb from 37 of them to saddles, and drove the bonds from 20 other starts, and found 45 paths, repeats included. The choices were of these sorts: at an NH bonded to two Si, with that group's own hydrogen; at an NH bonded to two Si, with the proton brought to an NH bonded to two Si; at an NH bonded to two Si, with the proton brought to an NH₂ bonded to one Si; at an NH₂ bonded to one Si, with that group's own hydrogen; at an NH₂ bonded to one Si, with the proton brought to an NH bonded to two Si; at an NH₂ bonded to one Si, with the proton brought to an NH₂ bonded to one Si. A second learned potential made 179 further searches for saddles. 5 of the lowest paths were then tried in DFT. The record gives one that runs downhill from the gas if there is one, and otherwise the lowest, preferring those without side reactions. Each saddle has a negative curvature in DFT, and was followed down on both sides. A lower path, or another reaction altogether, may exist.", "zero_point_terms": "They are harmonic, from the vibrations of 14 atoms at and around the reacting bonds, with all the others held. Each is for r²SCAN+rVV10's own states, and needn't suit a method whose value is between others. ", "warnings": "The optimiser's points go through the program's interface for dynamics, which can warn of a trajectory's energy whenever the search jumps to an unrelated structure. A real change of electronic state at a given structure shows against its single point, and is then listed as a doubt."}, "known_errors": ["This sort of step missed our check against measurements. Against 4 measured apparent activation energies, of silanes with silica's OH and of water with Al–CH₃, with zero-point terms added, r²SCAN+rVV10 was off by 0.27 eV on average (31% of their mean size), and too low in 2. On the same structures the error was 0.26 eV (30%) in HSE06-D3(BJ), 0.28 eV (33%) in rev-vdW-DF2, 0.48 eV (56%) in RPBE. Of 5 differences over 0.3 eV between those cases, r²SCAN+rVV10 had the right sign in 3, and was off by 0.45 eV (55%) on average. One reference was measured in supercritical CO₂, and one is our slope through two measured rates. No barrier of a metal precursor, or on a nitride, was checked. As a rough test of energies, one molecule's ligand exchanges in r²SCAN+rVV10 released this share of a whole cycle's measured heat, which includes the film's condensation: 72% for Al₂O₃.", "In 97 random steps of this kind, searched with one potential, a second search with twice the tries found a path more than 0.1 eV lower, or one with no barrier, in 16, where barriers averaged 0.9 eV. Three slower ones hadn't ended, and neither search can find a mechanism that wasn't among its routes.", "On our structures, mostly of non-metals, VASP's single points repeated 133 of r²SCAN+rVV10's barriers to 0.008 eV on average (1% of their mean size), and 159 reaction energies to 0.012 eV (1%). A finer k-mesh moved such values by under 0.01 eV on average (under 1%), and by 0.17 eV at most.", "Energies are electronic ones, extrapolated to no smearing, with no zero-point, thermal or entropy terms and no spin–orbit coupling. They hold for this slab and coverage, and the slab's size wasn't varied for this case."], "doubts": ["Some of these results are doubtful; see the notes after them."], "reacting_bonds": {"site_and_mechanism": "at an NH bonded to two Si, with the proton brought to an NH₂ bonded to one Si (as the search began, since a pair that it drew together doesn't meet on the path)", "bonds_to_form": ["Si159–N97"], "bonds_to_break": ["N97–H130", "Si159–Cl161"], "pairs_that_the_search_drew_together": ["H130–Cl161", "H130–N151"]}, "outcome": "One saddle was found on the path. The path's largest rise is from the surface before the step to the products apart.", "values": [{"quantity": "barrier, for a later part of the step", "definition": "The energy of the saddle less that of the surface before the step. The path itself starts 0.80 eV above the latter, and no barrier between those two was calculated.", "eV": {"r²SCAN+rVV10": 1.27, "HSE06-D3(BJ)": 1.2, "rev-vdW-DF2": 1.23, "RPBE": 1.64, "ωB97M-V": 1.48}, "agreement": "The slab's 4 methods with dispersion span 0.28 eV, or 22% of r²SCAN+rVV10's value.", "zero_point_term_to_add_eV": {"r²SCAN+rVV10": -0.06}}, {"quantity": "reverse barrier, for a part of the step", "definition": "The energy of the saddle less that of the path's end.", "eV": {"r²SCAN+rVV10": 0.31, "HSE06-D3(BJ)": 0.35, "rev-vdW-DF2": 0.29, "RPBE": 0.38, "ωB97M-V": 0.38}, "agreement": "The slab's 4 methods with dispersion span 0.09 eV, or 29% of r²SCAN+rVV10's value.", "zero_point_term_to_add_eV": {"r²SCAN+rVV10": -0.1}}, {"quantity": "largest rise", "definition": "Each method's own largest rise from one state to a later one, between the reactants and the products, among the states that it calculated. In r²SCAN+rVV10 it's from the surface before the step to the products apart.", "eV": {"r²SCAN+rVV10": 1.88, "HSE06-D3(BJ)": 1.81, "rev-vdW-DF2": 1.8, "RPBE": 1.64, "ωB97M-V": 1.86}, "agreement": "The slab's 4 methods with dispersion span 0.08 eV, or 4% of r²SCAN+rVV10's value.", "zero_point_term_to_add_eV": {"r²SCAN+rVV10": -0.15}}, {"quantity": "reaction energy", "definition": "The energy of the products apart less that of the surface before the step. It's negative where the step releases energy. The surface after was relaxed from this path's end, and may not be in its lowest form.", "eV": {"r²SCAN+rVV10": 1.88, "HSE06-D3(BJ)": 1.81, "rev-vdW-DF2": 1.8, "RPBE": 1.64, "ωB97M-V": 1.86}, "agreement": "The slab's 4 methods with dispersion agree on the sign, and span 0.08 eV, or 4% of r²SCAN+rVV10's value. RPBE, without dispersion, has the same sign as r²SCAN+rVV10.", "zero_point_term_to_add_eV": {"r²SCAN+rVV10": -0.15}}, {"quantity": "reaction energy to the lowest product found", "definition": "The same equation's energy, to the lowest product of a separate search over sites and conformers, which a learned potential proposed and DFT relaxed. No path to that product was calculated. This case's series take this value. Its route or site, before it relaxed: at an NH bonded to two Si, with the proton brought to an NH₂ bonded to one Si. In it N101 is bonded to Si159, Si89 and Si65; N152 is bonded to H158, H155 and Si93; Si159 is bonded to H160, N134, N101 and Cl162.", "eV": {"r²SCAN+rVV10": 1.14, "HSE06-D3(BJ)": 1.09, "rev-vdW-DF2": 1.11, "RPBE": 1.14, "ωB97M-V": 1.02}, "agreement": "The slab's 4 methods with dispersion agree on the sign, and span 0.12 eV, or 11% of r²SCAN+rVV10's value. RPBE, without dispersion, has the same sign as r²SCAN+rVV10."}, {"quantity": "reaction energy before anything leaves", "definition": "The energy of the path's end less that of the surface before the step. At the path's end the acid is a salt, with its proton on N151, 4.3 Å from the halide.", "eV": {"r²SCAN+rVV10": 0.96, "HSE06-D3(BJ)": 0.85, "RPBE": 1.26, "ωB97M-V": 1.1}, "zero_point_term_to_add_eV": {"r²SCAN+rVV10": 0.04}}, {"quantity": "desorption energy of what leaves", "definition": "The energy of the products apart less that of the path's end. It includes the surface's relaxation afterwards, and no barrier to it was searched for. At the path's end the acid is a salt, with its proton on N151, 4.3 Å from the halide.", "eV": {"HSE06-D3(BJ)": 0.96, "rev-vdW-DF2": 0.87, "RPBE": 0.39, "ωB97M-V": 0.76}, "zero_point_term_to_add_eV": {"r²SCAN+rVV10": -0.19}}], "notes": ["No rate is given, since the barrier or the vibrations that were calculated don't support one."], "states": {"about": "All of these are r²SCAN+rVV10's, unless a key names another method. An atom's number is its place in the cell, and a bonded neighbour is any atom within about 1.3 times the sum of the covalent radii, which at a saddle can be a mere contact. Energies count from the surface before the step, with any arriving gas far away. An imaginary wavenumber is from DFT's curvature along a direction that the optimiser's model gave, so its size is a lower limit. Stiff vibrations are the harmonic ones above 1300 cm⁻¹, of the atoms around the reacting bonds alone. A slab's gap and edges are those of the whole thin slab at its k-points, surface states and underside included, so they aren't the material's own. Where a molecule has no bound empty level, its LUMO is a state of its box. The dipole is the whole cell's, and is positive where its positive end is on top.", "in_order": [{"state": "the surface before the step", "is": "a minimum", "energy_eV": 0.0, "lengths_Å": {"Si159–N97": 3.93, "N97–H130": 1.02, "Si159–Cl161": 2.07, "H130–Cl161": 3.45, "H130–N151": 2.26}, "stiff_vibrations_per_cm": [1544, 2260, 3221, 3418, 3545, 3645], "bonded_neighbours_Å": {"N97": "H130 1.02, Si86 1.70, Si70 1.71", "H130": "N97 1.02", "N151": "H157 1.01, H154 1.01, Si92 1.72", "Si159": "H160 1.47, N134 1.67, Cl162 2.05, Cl161 2.07", "Cl161": "Si159 2.07"}, "bader_charges_e": {"N97": -2.03, "H130": 0.41, "N151": -1.59, "Si159": 3.03, "Cl161": -0.8}, "gap_eV": {"r²SCAN+rVV10": 4.06, "HSE06-D3(BJ)": 4.57}, "band_edges_from_the_vacuum_eV": {"r²SCAN+rVV10": {"highest_filled": -4.85, "lowest_empty": -0.79}, "HSE06-D3(BJ)": {"highest_filled": -5.44, "lowest_empty": -0.88}}, "dipole_e_Å": 0.26}, {"state": "the path's start", "is": "a minimum", "energy_eV": 0.8, "lengths_Å": {"Si159–N97": 2.16, "N97–H130": 1.03, "Si159–Cl161": 3.83, "H130–Cl161": 4.37, "H130–N151": 2.03}, "other_bonds_since_the_reactants": "N143–Si159 formed"}, {"state": "the saddle", "is": "a saddle", "energy_eV": 1.27, "lengths_Å": {"Si159–N97": 1.99, "N97–H130": 1.39, "Si159–Cl161": 3.89, "H130–Cl161": 4.41, "H130–N151": 1.26}, "angles_deg": {"H130–N97–Si159": 91, "Cl161–Si159–N97": 101}, "imaginary_wavenumber_per_cm": 1085, "stiff_vibrations_per_cm": [1489, 1611, 1619, 2269, 3374, 3559, 3656], "bonded_neighbours_Å": {"N97": "Si70 1.74, Si86 1.76, Si159 1.99", "H130": "N151 1.26", "N151": "H157 1.01, H154 1.02, H130 1.26, Si92 1.77", "Si159": "H160 1.47, N134 1.73, N143 1.86, N97 1.99, Cl162 2.23", "Cl161": "none"}, "bader_charges_e": {"N97": -2.26, "H130": 0.49, "N151": -1.51, "Si159": 3.05, "Cl161": -0.77}, "gap_eV": {"r²SCAN+rVV10": 4.53, "HSE06-D3(BJ)": 5.06}, "dipole_e_Å": -0.67, "other_bonds_since_the_reactants": "N143–Si159 formed"}, {"state": "the path's end", "is": "a minimum", "energy_eV": 0.96, "lengths_Å": {"Si159–N97": 1.86, "N97–H130": 2.55, "Si159–Cl161": 3.94, "H130–Cl161": 4.27, "H130–N151": 1.03}, "stiff_vibrations_per_cm": [1385, 1570, 1647, 2151, 2692, 3243, 3521, 3667], "bonded_neighbours_Å": {"N97": "Si70 1.70, Si86 1.72, Si159 1.86", "H130": "N151 1.03", "N151": "H157 1.02, H130 1.03, H154 1.06, Si92 1.84", "Si159": "H160 1.49, N134 1.74, N97 1.86, N143 1.87, Cl162 2.29, Si86 2.55", "Cl161": "none"}, "bader_charges_e": {"N97": -2.39, "H130": 0.47, "N151": -1.42, "Si159": 3.06, "Cl161": -0.78}, "gap_eV": {"r²SCAN+rVV10": 4.4, "HSE06-D3(BJ)": 4.99}, "dipole_e_Å": -0.67, "other_bonds_since_the_reactants": "N143–Si159 formed"}, {"state": "the surface after the step", "is": "a minimum", "lengths_Å": {"Si159–N97": 1.8}, "stiff_vibrations_per_cm": [1579, 2166, 3526, 3627, 3668], "bonded_neighbours_Å": {"N97": "Si70 1.69, Si86 1.72, Si159 1.80", "N151": "H154 1.01, H157 1.01, Si92 1.71", "Si159": "H160 1.49, N134 1.74, N97 1.80, N143 1.91, Cl162 2.29, Si86 2.54"}, "bader_charges_e": {"N97": -2.39, "N151": -1.59, "Si159": 3.07}, "gap_eV": {"r²SCAN+rVV10": 3.98, "HSE06-D3(BJ)": 4.54}, "band_edges_from_the_vacuum_eV": {"r²SCAN+rVV10": {"highest_filled": -5.03, "lowest_empty": -1.06}, "HSE06-D3(BJ)": {"highest_filled": -5.63, "lowest_empty": -1.09}}, "dipole_e_Å": 0.1, "other_bonds_since_the_reactants": "N143–Si159 formed"}, {"state": "the leaving gas", "is": "a molecule of HCl", "lengths_Å": {"H130–Cl161": 1.28}, "stiff_vibrations_per_cm": [2972], "bonded_neighbours_Å": {"H130": "Cl161 1.28", "Cl161": "H130 1.28"}, "bader_charges_e": {"H130": 0.29, "Cl161": -0.29}, "homo_lumo_gap_eV": {"r²SCAN+rVV10": 7.77, "HSE06-D3(BJ)": 8.29}}]}, "structures": {"about": "Positions in Å of the reacting groups and the atoms that hold them, with the vacuum along +z. The slab is periodic in its plane, so two bonded atoms may be printed a cell apart. The minima and saddles are r²SCAN+rVV10's.", "the path's start": "Si70 -1.21 10.03 11.55; Si86 1.47 9.80 13.00; Si92 1.15 12.78 13.02; N97 -0.28 10.09 13.04; H130 -0.47 11.02 13.45; N134 1.32 8.87 14.42; N143 -1.99 8.45 14.50; N151 0.14 12.71 14.40; H154 -0.55 13.42 14.56; H157 0.54 12.35 15.25; Si159 -0.30 9.08 14.95; H160 -0.62 10.34 15.63; Cl161 -3.81 10.11 16.12; Cl162 -0.17 7.74 16.64", "the saddle": "Si70 -1.18 10.03 11.61; Si86 1.47 9.79 12.99; Si92 1.18 12.73 12.93; N97 -0.26 10.09 13.08; H130 -0.32 11.32 13.72; N134 1.36 8.91 14.44; N143 -2.01 8.49 14.48; N151 0.01 12.43 14.23; H154 -0.76 13.10 14.26; H157 0.39 12.23 15.15; Si159 -0.31 9.15 14.83; H160 -0.63 10.32 15.66; Cl161 -3.84 10.16 16.12; Cl162 -0.19 7.72 16.54", "the path's end": "Si70 -1.17 10.02 11.60; Si86 1.48 9.79 12.98; Si92 1.20 12.72 12.92; N97 -0.22 10.01 13.02; H130 -0.26 11.92 14.69; N134 1.38 8.97 14.46; N143 -2.03 8.55 14.45; N151 0.10 12.84 14.39; H154 -0.73 13.43 14.07; H157 0.56 13.27 15.18; Si159 -0.32 9.27 14.72; H160 -0.64 10.47 15.55; Cl161 -3.89 10.19 16.13; Cl162 -0.25 7.89 16.55"}, "notes_on_the_results": {"doubts": ["The path's start lies 0.80 eV above the surface before the step. No path up to it was converged, so a higher saddle may lie there.", "At the path's start Si159–Cl161 parted already. No saddle was located for that, and one may lie higher.", "This path's product lies 0.7 eV above the lowest that was found in r²SCAN+rVV10, so the rise to it is this path's alone, and the step's may be far lower."]}, "run_times": ["search for the lowest product with the learned potential PET-MAD and D3(BJ), 2 runs (162 to 164 atoms): 471 to 593 s each on 16 vCPUs (Intel Xeon).", "first guesses at the step's saddles with the learned potential PET-MAD and D3(BJ), 2 runs (162 to 164 atoms): 552 to 652 s each on 16 vCPUs (Intel Xeon).", "relaxations with a learned potential, and not DFT, 2 runs (160 to 162 atoms): 12 to 59 s each on one shared H100.", "checks of the proposed structures with the learned potential PET-MAD and D3(BJ), 3 runs (162 to 164 atoms): 31 to 352 s each on 8 vCPUs (AMD EPYC, Intel Xeon).", "r²SCAN+rVV10 relaxation in our DFT code, with the learned potential PET-MAD choosing the steps, 9 runs (159 to 162 atoms): 33 to 111 s each on 16 vCPUs (AMD EPYC).", "r²SCAN+rVV10 single point in our DFT code, with a search for lower electronic states, 12 runs (159 to 162 atoms): 44 to 95 s each on 16 vCPUs (AMD EPYC).", "r²SCAN+rVV10 relaxation of a molecule in our DFT code, with the learned potential PET-MAD choosing the steps, 2 runs (2 to 5 atoms): 20 to 34 s each on 8 vCPUs (AMD EPYC, Intel Xeon).", "r²SCAN+rVV10 single point of a molecule in our DFT code, with a search for lower electronic states, 2 runs (2 to 5 atoms): 20 to 22 s each on 8 vCPUs (AMD EPYC).", "search for the step's paths with the learned potential PET-MAD and D3(BJ) (162 atoms): 10,318 s on 16 vCPUs (AMD EPYC).", "searches for saddles and their ends with a learned potential, and not DFT, 3 runs (162 atoms): 34 to 333 s each on one shared H100.", "turning groups about their bonds, with no energies: 4 s on 4 vCPUs (AMD EPYC).", "r²SCAN+rVV10 search for saddles and their ends in our DFT code, with the learned potential PET-MAD choosing the steps (162 atoms): 1,061 s on 16 vCPUs (AMD EPYC).", "rev-vdW-DF2 single point in our DFT code, with a search for lower electronic states, 2 runs (160 to 162 atoms): 46 to 57 s each on 16 vCPUs (AMD EPYC, Intel Xeon).", "RPBE single point in our DFT code, with a search for lower electronic states, 2 runs (160 to 162 atoms): 32 to 45 s each on 16 vCPUs (AMD EPYC).", "HSE06-D3(BJ) single point in our DFT code, with a search for lower electronic states, 2 runs (160 to 162 atoms): 13 to 18 s each on one H200.", "ωB97M-V single point in our DFT code, with a search for lower electronic states (160 atoms): 26 s on one H200.", "rev-vdW-DF2 single point of a molecule in our DFT code, with a search for lower electronic states (2 atoms): 14 s on 8 vCPUs (AMD EPYC).", "RPBE single point of a molecule in our DFT code, with a search for lower electronic states (2 atoms): 7 s on 8 vCPUs (AMD EPYC).", "HSE06-D3(BJ) single point of a molecule in our DFT code, with a search for lower electronic states (2 atoms): 13 s on 8 vCPUs (AMD EPYC).", "ωB97M-V single point of a molecule in our DFT code, with a search for lower electronic states (2 atoms): 44 s on 8 vCPUs (AMD EPYC).", "ωB97M-V single point in our DFT code, with a search for lower electronic states (162 atoms): 23 s on one H100.", "rev-vdW-DF2 single points on 3 structures in our DFT code, with a search for lower electronic states (162 atoms): 161 s on 16 vCPUs (AMD EPYC).", "RPBE single points on 3 structures in our DFT code, with a search for lower electronic states (162 atoms): 106 s on 16 vCPUs (AMD EPYC).", "HSE06-D3(BJ) single points on 3 structures in our DFT code, with a search for lower electronic states (162 atoms): 40 s on one H100.", "ωB97M-V single points on 3 structures in our DFT code, with a search for lower electronic states (162 atoms): 72 s on one H200.", "r²SCAN+rVV10 force constants by finite differences in our DFT code, 4 runs (160 to 162 atoms): 652 to 782 s each on 16 vCPUs (AMD EPYC).", "r²SCAN+rVV10 force constants by finite differences in our DFT code (2 atoms): 35 s on 8 vCPUs (AMD EPYC)."]}